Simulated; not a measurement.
{"formula": "SrPd2GeSi", "space_group": "I4mm", "property": "orbital make-up of the electronic states", "method": {"name": "r²SCAN, with Löwdin's projections of the states", "program": "our DFT code", "known_error": "In our tests on 61 crystals, our DFT code and VASP agreed within 0.05 eV on a centre and 1 point on a share nine times in ten, but another choice of orbitals often changes a share by 10 to 60% of itself, and typically moves a centre by 0.1 eV, or by 0.3 for an early metal's d and 0.7 for a metal's p."}, "notes": ["Our DFT code projects the states on free atoms' orbitals, made orthogonal by Löwdin's method, and our own script averages over energy, so counts and shares are approximate.", "A shell's centre is the mean energy of the middle 80% of its filled states, over all its element's atoms, and its marks are the means around their 10% and 90% points. Its count includes its share of the bonds, so a formally empty shell has one too.", "Energies are from the Fermi level, and states are counted down to −12 eV, or −17 for Ge 4s, Ge 4p and Si 3p. A shell may have gaps between its marks, so its centre is a mean and needn't be a level. Weight in a distant band can pull a mark far out, and the centre too.", "Densities of states are of both spins, and are converged to about 5%, except beside narrow peaks and in dips. Those at the Fermi level are averaged over about 0.1 eV, so beside a steep edge they take in its tail.", "The rest of the states lies in shells that aren't named, such as most elements' outer s, or in no orbital, as between the atoms. Most metals' empty p shells aren't projected on, so their neighbours' counts and shares take in part of that weight.", "The empty d shell of Sr is projected on for the shares, and not for the counts.", "The d shell of Sr is wide enough to take in part of the neighbours' states, so its weight at the Fermi level can be too high."], "structure": {"cell": {"a": 4.355, "c": 10.101}, "sites": [["Sr", "2a", 0, 0, 0], ["Pd", "4b", 0, 0.5, 0.246], ["Ge", "2a", 0, 0, 0.3777], ["Si", "2a", 0, 0, 0.6332]], "relaxed_in": "r²SCAN", "starting_structure": "a calculated one from the Open Quantum Materials Database"}, "values": {"filled_shells": {"Pd 4d": {"electrons_per_atom": 9.3, "centre_eV": -3.61, "lower_mark_eV": -5.1, "upper_mark_eV": -2.0}, "Ge 4s": {"electrons_per_atom": 1.5, "centre_eV": -8.79, "lower_mark_eV": -10.2, "upper_mark_eV": -2.7}, "Ge 4p": {"electrons_per_atom": 3.1, "centre_eV": -3.04, "lower_mark_eV": -5.7, "upper_mark_eV": -0.4}, "Si 3p": {"electrons_per_atom": 3.0, "centre_eV": -3.22, "lower_mark_eV": -5.9, "upper_mark_eV": -0.4}}, "states_at_the_fermi_level_per_eV_per_atom": 0.54, "mean_states_per_eV_per_atom_in_ranges_from_the_fermi_level": {"−1.5 to 0 eV": 0.54, "−0.3 to 0 eV": 0.54, "0 to 0.3 eV": 0.52, "0 to 1.5 eV": 0.37}, "shares_at_the_fermi_level_percent": {"Pd 4d": 28, "Ge 4p": 21, "Si 3p": 20, "Sr 4d": 19, "Ge 4s": 2, "the rest": 9}, "states_at_the_fermi_level_per_eV_per_atom_of_its_element": {"Sr 4d": 0.51, "Pd 4d": 0.38, "Ge 4s": 0.049, "Ge 4p": 0.57, "Si 3p": 0.55}}, "ground_state": {"method": "r²SCAN", "program": "our DFT code", "energy_above_hull_meV_per_atom": 4, "magnetic_order": "none"}, "notes_on_the_results": {"notes": ["Within 1.5 eV of the Fermi level the density of states, per eV and atom and averaged over about 0.1 eV, is highest (0.62) at −1.20 eV. It stays above half of that from −1.43 to +1.13 eV. Within 1.5 eV of the Fermi level it is lowest (0.19) at the lower end of that range."]}, "run_times": {"this_property": ["Our DFT code, r²SCAN single point with density of states, 2 runs (5 atoms, 9×9×9 k-mesh, 17×17×17 k-mesh for the density of states): 57 to 58 s each on 4 vCPUs (AMD EPYC).", "Of these, the runs added for the analysis of the shells (methods run: r²SCAN) used 3.8 vCPU-minutes.", "Of these, the runs added for the analysis of the Fermi level (methods run: r²SCAN) used 3.9 vCPU-minutes.", "A calculation may also rest on runs that weren't added for it."]}}